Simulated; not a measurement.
{"formula": "Cu2CdSnS4", "space_group": "Pmn2_1", "property": "point defect", "of": {"defect": "Li on Cd's site"}, "method": {"name": "HSE06 supercell at one k-point, with the atoms held where r²SCAN left them after a search in PBEsol, and corrected for its size", "program": "VASP 6.6.1, with our DFT code for the band gap and the permittivities, and pydefect 0.10.1 for the correction"}, "notes": ["Charges from +1 to −1 were calculated, in a supercell of 64 atoms whose images lie 12.2 Å apart. There, at one mean-value k-point, away from Γ, VASP relaxed eight defect structures with PBEsol, and then, with r²SCAN, the best at each charge that the defect held. A relaxation stops, often at its first step in the second functional, once it is predicted to gain under 4 meV more in the first or 8 meV in the second, and that gain is counted. One that runs out of steps may have up to 50 meV left. The size correction (after Kumagai and Oba) uses a static permittivity of 10.8 to 11.8 by axis, from our DFT code's perturbation theory with r²SCAN. That functional gives this crystal a direct gap of only 0.33 eV, so the permittivity is a rough one, from a coarse k-mesh that avoids the points of high symmetry.", "Only the nearest neighbours are listed, so longer bonds may be left out.", "A shallow level's depth isn't the hybrid's own, since the model takes its mass and permittivity from the study in r²SCAN.", "The remaining notes are on the crystal's structure and ground state.", "r²SCAN puts Cu's and Ag's filled d levels too high, so such a compound's gap is typically 0.6 to 1.1 eV too narrow, and can close."], "caution": "Some of these results are doubtful; see the notes after them.", "structure": {"cell": {"a": 7.853, "b": 6.719, "c": 6.43}, "sites": [["Cu", "4b", 0.2504, 0.1677, 0], ["Cd", "2a", 0, 0.3335, 0.5015], ["Sn", "2a", 0, 0.6737, 0.9994], ["S", "2a", 0, 0.3235, 0.8981], ["S", "2a", 0, 0.6951, 0.3787], ["S", "4b", 0.257, 0.1477, 0.3573]], "relaxed_in": "r²SCAN", "starting_structure": "a guess, made by putting other elements into a known structure and scaling its cell"}, "values": {"host_band_gap_eV": 1.13, "stable_charges": [0, -1], "transition_levels": [{"charges": "0/-1", "above_valence_band_eV": 0.07, "below_conduction_band_eV": 1.06, "kind": "shallow acceptor"}]}, "ground_state": {"method": "r²SCAN", "program": "our DFT code", "energy_above_hull_meV_per_atom": 9, "magnetic_order": "none"}, "notes_on_the_results": {"notes": ["VASP then ran HSE06 on two of the defect's structures and on the perfect cell, with the atoms held. Those are the states that were stable in r²SCAN or might become so, and the hybrid hasn't tested any other charge. The valence-band top is the perfect cell's highest level, moved by r²SCAN's step from its k-point to the true top, and the gap of 1.1 eV is HSE06's by our DFT code. These values leave out spin–orbit coupling, which narrows the ground state's gap by 0.02 eV.", "As the Fermi level rises through the gap, the defect's charge goes from 0 to −1. (0/−1) is shallow: no deeper state of its hole was found, and a hydrogen-like model with a calculated band mass of 0.66 free-electron masses binds it by roughly 0.072 eV. No positive state was found to be stable in the gap.", "Counting from the valence-band top, the study from r²SCAN's energies, in the same gap, has (0/−1) shallow, about 0.072 eV from the valence-band top by a hydrogen-like model.", "At a charge of −1, it has 4 S at 2.47 Å, where Cd had 4 S at 2.55 Å.", "In HSE06 some of the charge is in a band at a charge of 0, so that state is left out.", "These further numbers aren't settled. A state at a charge of 0 isn't counted, since some of the charge is in a band. If it is counted, then by HSE06's own states, at 0 and −1, (0/−1) lies 0.12 eV above the valence-band top. The energy of so spread a hole depends on the cell. At its one k-point, the perfect crystal's highest filled level lies 0.12 eV below the valence-band top, and the hole gains up to 0.10 eV by exchange with itself.", "Another form of this crystal is 3 meV per atom lower, so this one may be unstable to a distortion that this supercell can't hold."], "on_the_method": {"known_error": "Only two deep acceptors' levels were checked, which were 0.06 and 0.13 eV deeper than measured."}}, "run_times": {"this_property": ["Our DFT code, r²SCAN single point (16 atoms, 36 k-points): 21 s on 4 vCPUs (Intel Xeon).", "Our DFT code, HSE06 single point with band energies (16 atoms, 54 k-points, bands at 1 k-point): 5.2 min on 16 vCPUs (Intel Xeon).", "Our DFT code, r²SCAN single point with band energies (16 atoms, 64 k-points, bands at 4 k-points): 25 s on 4 vCPUs (Intel Xeon).", "Our DFT code, r²SCAN DFPT permittivity and Born charges with their ground state (16 atoms, 36 k-points): 6.5 min on 16 vCPUs (Intel Xeon).", "Our DFT code, r²SCAN DFPT Γ-point phonons with their ground state (16 atoms, 36 k-points): 57 min on 16 vCPUs (Intel Xeon).", "pydefect, finite-size charge corrections, 8 runs: 2 s each on 4 vCPUs, summing to 16 s.", "Its runs, timed or not, include those on the perfect crystal, and the semilocal search for the defect's structures."]}}